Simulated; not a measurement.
{"property": "adsorption energy", "adsorbate": "SiMe3F", "adsorbate_name": "fluorotrimethylsilane", "adsorbate_formula": "C3H9FSi", "surface": "bare Mo(110)", "series": ["Adsorption of trimethylsilyl compounds, Me3SiX, on bare Mo(110), changing the group X", "Adsorption of SiMe3F on the close-packed faces of bare metals, changing the metal", "Adsorption of SiMe3F on the metals, nitrides and oxides that meet in selective deposition, changing the surface"], "definition": "The energy of the slab with one adsorbate, less those of the relaxed clean slab and the free adsorbate, so that a negative one means binding. It has no zero-point, thermal or spin–orbit term.", "method": "Plane-wave PAW DFT, with a dipole correction and Gaussian smearing of 0.2 eV, extrapolated to none. r²SCAN+rVV10 relaxed the slabs at a cutoff of 570 eV with a Γ-centred 3×3 mesh. rev-vdW-DF2 and vdW-DF2 each relaxed the lowest structure and its references again, with no search of its own (so a looser form may be lower in it) and with the slab scaled to its own lattice, at 510 eV (570 for vdW-DF2). The free adsorbate is in a box, at Γ with 0.01 eV of smearing, relaxed from a conformer that the learned potential OrbMol chose. The DFT code's cutoffs are the middle of a smooth edge, and its single points have its search for lower electronic states. The slab's runs have no spin.", "slab": "The slab was cut from the bulk crystal, with 4 atomic layers. The lowest 2 are held at the bulk's places. Its cell has 64 Mo, and one adsorbate on one side, which is 0.89 per nm².", "search": "The learned potential PET-MAD with D3 and another learned potential proposed poses from 240 starts and 48 further moves. DFT took a few steps in 12 trials, and went on to relax 6. The search was for the whole molecule, and didn't look for its reactions, whose products may lie much lower. Starts were put in contact, so a barrier may lie between the gas and a structure here.", "known_errors": "Against 16 measured energies of NH₃ and small organic molecules on Cu, Ag, Au and Pt, r²SCAN+rVV10 failed our check. It missed them by 0.22 eV on average (31% of their mean), always binding too strongly, and changes between like cases by 0.22 eV (42%). The other methods' errors in the energies were 11% in rev-vdW-DF2, 34% in vdW-DF2 and 55% in RPBE (4 cases). None of those adsorbates had F or Si. Against the RPA on its own structures, on Cu, Ru, Mo and TiN, r²SCAN+rVV10 bound molecules more strongly by 0.42 eV on average (44%, in 38 cases), and atoms and radicals by 0.45 eV (12%, in 17). rev-vdW-DF2 did so by 21% and 13%. In 70 random cases, two searches that were at least as thorough as this one differed by over 0.05 eV in five (by up to 1.2 eV, or about 50%), and in a sixth only one of them found a minimum with the molecule whole. So a lower structure is missed in a few per cent or more. In 25 cases, 1.3 to 2 times the area moved the energy by 0.02 eV on average (1%), and 0.19 at most. On ten metallic faces two more held layers moved CO's and O's energies by 0.06 eV on average (2%), and by 0.13 at most.", "adsorption_energy_eV": {"r²SCAN+rVV10": -0.69, "rev-vdW-DF2": -0.54, "vdW-DF2": -0.47}, "agreement": "The 3 functionals agree on the sign. They span 0.22 eV, or 32% of r²SCAN+rVV10's value.", "lower_product_from_another_start": {"about": "So in r²SCAN+rVV10 the whole adsorbate is at best metastable. The barrier to this wasn't calculated and may be high, and other products may lie lower.", "binding": "It is split into C2H6FSi (bonded to the surface's Mo) and CH3 (bonded to the surface's Mo). Within the adsorbate 1 Si–C bond opened.", "energy_from_the_same_zero_eV": {"r²SCAN+rVV10": -1.47, "rev-vdW-DF2": -1.17, "vdW-DF2": -0.12}}, "log10_of_the_desorption_rate_per_s": {"about": "Only an estimate, which takes the binding energy for the barrier. Its prefactor of 1e16 per second is assumed, and could be off by two or three powers of ten. Each 0.1 eV of error in the energy is about another, and r²SCAN+rVV10 mostly binds too strongly, so the true rate is probably higher, and may lie outside the range. A reaction may come first.", "150 °C": {"r²SCAN+rVV10": 8, "range_over_the_functionals": [8, 10]}, "300 °C": {"r²SCAN+rVV10": 10, "range_over_the_functionals": [10, 12]}}, "in_r²SCAN+rVV10": {"geometry": {"about": "A bond here is a distance within 0.4 Å of the sum of two covalent radii, or 0.3 Å with H.", "binding": "Its F is bonded to 1 Mo of the surface.", "bonds_to_the_surface": {"adsorbate F (which had bonds to 1 Si) to surface Mo": {"ang": [2.33], "bond_index_ICOBI": [0.13]}}, "height_of_its_lowest_F_over_the_outermost_Mo_ang": 2.4, "its_most_changed_bonds_free_and_adsorbed_ang": {"Si–F": [[1.61, 1.654]]}, "largest_move_in_the_slab_but_for_H_ang": {"Mo": 0.07}, "shortest_distance_to_its_periodic_images_ang": 6.59}, "parts_of_the_energy_eV": {"straining_the_slab": 0.04, "straining_the_adsorbate": 0.05, "joining_the_two_in_those_shapes": -0.78}, "rVV10's_term_within_the_whole_eV": -0.38, "bader_charges_e": {"net_on_the_adsorbate's_atoms": -0.07, "at_its_closest_bonds_before_and_after": {"adsorbate F (which had bonds to 1 Si)": [-0.88, -0.91], "surface Mo": [-0.07, 0.14]}}, "dipole_of_the_free_adsorbate_debye": 1.78, "work_function_clean_and_covered_eV": [4.74, 3.73], "d_band_centre_of_the_clean_site_from_the_fermi_level_eV": {"Mo": -0.22}, "other_relaxed_structures": [{"binding": "Its H is near enough to the surface's Mo for a long or partial bond.", "closest_bonds": ["adsorbate H (which had bonds to 1 C) to surface Mo, 2.34 Å"], "energy_from_the_same_zero_eV": -0.5}], "structure": {"about": "In Å, from the slab's nearest atom, with z along the outward normal.", "cell_ang": [[10.891, 0.0, 0.0], [-3.63, 10.268, 0.0], [0.0, 0.0, 28.0]], "adsorbate": ["Si -0.66 0.52 3.70", "C 0.39 -0.18 5.06", "H 0.40 -1.27 5.03", "H 0.01 0.12 6.04", "H 1.42 0.18 4.98", "C -0.59 2.36 3.61", "H 0.42 2.73 3.45", "H -1.23 2.75 2.80", "H -0.96 2.81 4.54", "C -2.38 -0.15 3.69", "H -2.97 0.28 2.87", "H -2.90 0.08 4.62", "H -2.39 -1.24 3.56", "F 0.07 -0.04 2.33"], "nearest_atoms_of_the_slab": ["Mo 0.00 0.00 0.00", "Mo -0.91 2.58 -0.08", "Mo -2.74 0.00 -0.08", "Mo 2.74 0.01 -0.09", "Mo 0.91 -2.58 -0.09", "Mo -3.64 2.57 -0.07", "Mo -1.82 5.14 -0.07", "Mo 1.83 2.58 -0.08", "Mo -5.45 0.00 -0.07", "Mo -1.83 -2.58 -0.08"]}}, "as_the_other_functionals_relaxed_it": {"rev-vdW-DF2": {"lattice_longer_by_percent": 0.1, "bond_from_its_F_to_Mo_ang": 2.37}, "vdW-DF2": {"lattice_longer_by_percent": 2.7, "bond_from_its_F_to_Mo_ang": 2.48}}, "orbital_levels_from_the_vacuum_eV": {"about": "An empty level within 1.2 eV of the vacuum is left out.", "r²SCAN+rVV10": {"free_adsorbate": {"highest_filled": -7.49}}}, "runs_below": "They are those on the slab with its adsorbate, and any that ran out of memory. The references' had like inputs, and are left out with their warnings. The first steps were stopped after six on purpose, which the DFT code can call a failure.", "run_times": ["relaxations with a learned potential, and not DFT (78 atoms): 23 s on one shared H100.", "search for poses with the learned potential PET-MAD-S 1.6.0 and D3 (78 atoms): 703 s on 16 vCPUs (Intel Xeon).", "r²SCAN+rVV10 first steps from several poses in the DFT code, 4 runs (78 atoms): 1,161 to 2,302 s each on 8 vCPUs (AMD EPYC, Intel Xeon).", "r²SCAN+rVV10 relaxation, 6 runs (78 atoms): 165 to 2,228 s each on 8 vCPUs (AMD EPYC, Intel Xeon).", "run in the DFT code that needed more memory, 2 runs: 310 to 979 s each on 8 vCPUs (AMD EPYC, Intel Xeon).", "r²SCAN+rVV10 single point (78 atoms): 1,151 s on 16 vCPUs (Intel Xeon).", "r²SCAN+rVV10 single point, 4 runs (78 atoms): 368 to 1,166 s each on 8 vCPUs (AMD EPYC, Intel Xeon).", "rev-vdW-DF2 relaxation, 2 runs (78 atoms): 754 to 1,242 s each on 8 vCPUs (Intel Xeon).", "rev-vdW-DF2 single point, 2 runs (78 atoms): 79 to 254 s each on 8 vCPUs (AMD EPYC, Intel Xeon).", "vdW-DF2 relaxation, 2 runs (78 atoms): 2,731 to 4,224 s each on 8 vCPUs (Intel Xeon).", "vdW-DF2 single point, 2 runs (78 atoms): 61 to 107 s each on 16 vCPUs (AMD EPYC)."]}